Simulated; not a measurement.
{"formula": "Si2ON2", "space_group": "Cmc2_1", "property": "relaxed structure and ground state", "method": {"name": "vdW-DF3-opt2", "program": "VASP 6.6.1", "in_general": "The crystal is relaxed with density functional theory in VASP, a plane-wave PAW code, using vdW-DF3-opt2, a nonlocal van der Waals functional, with spin. DFT starts from a learned potential's guess (PET-MAD or PET-OMat) where that lies near the starting structure, and from the starting structure too where the guess goes far. A few collinear magnetic orders are tried wherever a moment survives, and the relaxation keeps the starting symmetry unless such an order lowers it. All this is at 0 K, for perfectly ordered crystals, without zero-point energy, spin–orbit coupling or a Hubbard U. VASP gives the energies, forces and stresses, and our own optimiser moves the atoms and the cell, with the stress corrected for the finite cutoff."}, "values": {"volume_Å3_per_atom": 11.95, "density_g_per_cm3": 2.78, "formation_energy_eV_per_atom": -1.747, "band_gap_eV": 4.91, "least_direct_gap_eV": 4.91, "magnetic_order": "none"}, "structure": {"cell": {"a": 8.923, "b": 5.501, "c": 4.869}, "sites": [["Si", "8b", 0.1759, 0.1527, 0], ["O", "4a", 0, 0.2209, 0.0577], ["N", "8b", 0.2153, 0.1248, 0.6538]], "relaxed_in": "vdW-DF3-opt2", "starting_structure": "a measured one from the Crystallography Open Database", "before_relaxation": {"space_group": "Cmc2_1", "cell": {"a": 8.872, "b": 5.492, "c": 4.849}, "sites": [["Si", "8b", 0.1768, 0.1511, 0], ["O", "4a", 0, 0.2127, 0.0515], ["N", "8b", 0.219, 0.1229, 0.6548]]}}, "measured": ["Measured at an unlisted temperature: a = 8.872 Å, b = 5.492 Å and c = 4.849 Å (Sjöberg et al., Acta Crystallographica C, 1991; COD 2000185). The relaxed volume is 1.2% larger. In the measured cell, the relaxed fractional coordinates put every atom within 0.06 Å of its measured place."], "notes_on_the_results": {"notes": ["Relaxed Si₂ON₂: space group Cmc2_1, 10 atoms in the primitive cell, 11.95 Å³ per atom, 2.78 g/cm³", "Neighbours: Si has 1 O at 1.64 Å and 3 N (2 at 1.73 and 1 at 1.74 Å) [SiON₃ tetrahedron]. O has 2 Si at 1.64 Å (147° apart). N has 3 Si (2 at 1.73 and 1 at 1.74 Å). The shortest Si–Si distance is 2.96 Å.", "Formation energy: −1.747 eV per atom, from Si (space group Fd-3m), O₂ molecules and N₂ molecules.", "Magnetism: no moments survive from a start with parallel spins.", "Band gap (vdW-DF3-opt2): 4.91 eV, direct, at Γ."]}, "run_times": {"this_calculation": ["VASP, vdW-DF3-opt2 single point, 2 runs (10 atoms): 40 s (48 k-points, spin-polarised, light settings) and 65 s (180 k-points) on 16 vCPUs (AMD EPYC).", "The learned potential PET-OMat, finite-difference Hessian to precondition DFT's relaxation (10 atoms): 11 s on 4 vCPUs (AMD EPYC).", "VASP, vdW-DF3-opt2 relaxation (10 atoms, 48 k-points, 4 steps): 91 s on 16 vCPUs (AMD EPYC).", "VASP, vdW-DF3-opt2 single point with band energies (10 atoms, 72 k-points, bands at 104 k-points): 85 s on 16 vCPUs (AMD EPYC).", "Together these used 76 vCPU-minutes."]}}